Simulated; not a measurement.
{"formula": "LuPO4", "space_group": "I4_1/amd", "property": "relaxed structure and ground state", "method": {"name": "optB88-vdW", "program": "VASP 6.6.1", "in_general": "The crystal is relaxed with density functional theory in VASP, a plane-wave PAW code, using optB88-vdW, a nonlocal van der Waals functional, with spin. DFT starts from a learned potential's guess (PET-MAD or PET-OMat) where that lies near the starting structure, and from the starting structure too where the guess goes far. A few collinear magnetic orders are tried wherever a moment survives, and the relaxation keeps the starting symmetry unless such an order lowers it. All this is at 0 K, for perfectly ordered crystals, without zero-point energy, spin–orbit coupling or a Hubbard U. VASP gives the energies, forces and stresses, and our own optimiser moves the atoms and the cell, with the stress corrected for the finite cutoff."}, "values": {"volume_Å3_per_atom": 11.65, "density_g_per_cm3": 6.41, "formation_energy_eV_per_atom": -3.19, "band_gap_eV": 5.96, "least_direct_gap_eV": 5.96, "magnetic_order": "none"}, "structure": {"origin_choice": 2, "cell": {"a": 6.826, "c": 6.003}, "sites": [["Lu", "4a", 0, 0.75, 0.125], ["P", "4b", 0, 0.25, 0.375], ["O", "16h", 0, 0.0731, 0.2125]], "relaxed_in": "optB88-vdW", "starting_structure": "a measured one from the Crystallography Open Database", "before_relaxation": {"space_group": "I4_1/amd", "origin_choice": 2, "cell": {"a": 6.79, "c": 5.956}, "sites": [["Lu", "4a", 0, 0.75, 0.125], ["P", "4b", 0, 0.25, 0.375], ["O", "16h", 0, 0.0723, 0.2163]]}}, "measured": ["Measured at 298 K: a = 6.790 Å and c = 5.956 Å (Patwe et al., American Mineralogist, 2009; COD 9013507). The relaxed volume is 1.9% larger. In the measured cell, the relaxed fractional coordinates put every atom within 0.03 Å of its measured place."], "notes_on_the_results": {"notes": ["Relaxed LuPO₄: space group I4_1/amd, 12 atoms in the primitive cell, 11.65 Å³ per atom, 6.41 g/cm³", "Neighbours: Lu has 8 O (4 at 2.27 and 4 at 2.36 Å) [distorted LuO₈ triangular dodecahedron]. P has 4 O at 1.55 Å. O has 1 P at 1.55 Å and 2 Lu at 2.27 and 2.36 Å. The shortest Lu–Lu distance is 3.73 Å.", "Formation energy: −3.190 eV per atom, from hcp Lu (space group P6_3/mmc), black P (space group Cmce; measured enthalpies usually start from red P or else from white P, which lies higher) and O₂ molecules.", "Magnetism: no moments survive from a start with parallel spins.", "Band gap (optB88-vdW): 5.96 eV, direct, at Γ."]}, "run_times": {"this_calculation": ["VASP, optB88-vdW single point, 2 runs (12 atoms): 52 s (32 k-points, spin-polarised, light settings) and 61 s (144 k-points) on 16 vCPUs.", "The learned potential PET-OMat, finite-difference Hessian to precondition DFT's relaxation (12 atoms): 10 s on 4 vCPUs (Intel Xeon).", "VASP, optB88-vdW relaxation (12 atoms, 32 k-points, 4 steps): 99 s on 16 vCPUs (AMD EPYC).", "VASP, optB88-vdW single point with band energies (12 atoms, 4×4×4 k-mesh, bands at 53 k-points): 70 s on 16 vCPUs (AMD EPYC).", "Together these used 76 vCPU-minutes."]}}